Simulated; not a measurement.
{"formula": "K2LiGaF6", "space_group": "Fm-3m", "property": "point defect", "of": {"defect": "Er on Li's site"}, "method": {"name": "HSE06 supercell at one k-point, with the atoms held where r²SCAN left them after a search in PBEsol, and corrected for its size, with the 4f electrons of Er held in the core, as many as Er³⁺ has", "program": "VASP 6.6.1, with our DFT code for the band gap and the permittivities, and pydefect 0.10.1 for the correction", "known_error": "This sort of defect wasn't checked systematically, but donors' levels deeper than 0.1 eV were 0.3 eV from measured ones on average, and anion vacancies' 0.5 eV; any level at which the 4f shell of Er gains or loses an electron is missing, and so is any charge that needs one."}, "notes": ["Charges from +2 to 0 were calculated, in a supercell of 60 atoms whose images lie 9.7 Å apart. There, at one mean-value k-point, away from Γ, VASP relaxed ten defect structures with PBEsol, and then, with r²SCAN, the best at each charge that the defect held. A relaxation stops, often at its first step in the second functional, once it is predicted to gain under 4 meV more in the first or 8 meV in the second, and that gain is counted. One that runs out of steps may have up to 50 meV left. The size correction (after Kumagai and Oba) uses a static permittivity of 7.3.", "Only the nearest neighbours are listed, so longer bonds may be left out.", "The remaining notes are on the crystal's structure and ground state.", "The gap of a halide in r²SCAN is typically 25 to 35% too narrow, by our tests."], "caution": "Some of these results are doubtful; see the notes after them.", "values": {"host_band_gap_eV": 9.03, "stable_charges": [2, 0], "further_charges_may_be_stable": true, "transition_levels": [{"charges": "+2/0", "above_valence_band_eV": 7.42, "below_conduction_band_eV": 1.61}]}, "structure": {"cell": {"a": 7.926}, "sites": [["K", "8c", 0.25, 0.25, 0.25], ["Li", "4a", 0, 0, 0], ["Ga", "4b", 0.5, 0.5, 0.5], ["F", "24e", 0.2604, 0, 0]], "relaxed_in": "r²SCAN", "starting_structure": "a calculated one from the Materials Project"}, "ground_state": {"method": "r²SCAN", "program": "our DFT code", "energy_above_hull_meV_per_atom": 0, "magnetic_order": "none"}, "notes_on_the_results": {"notes": ["VASP then ran HSE06 on three of the defect's structures and on the perfect cell, with the atoms held. Those are the states that were stable in r²SCAN or might become so, and the hybrid hasn't tested any other charge. The valence-band top is the perfect cell's highest level, moved by r²SCAN's step from its k-point to the true top, and the gap of 9.0 eV is HSE06's by our DFT code.", "As the Fermi level rises through the gap, the defect's charge goes from +2 to 0. (+2/0) lies 7.42 eV above the valence-band top and 1.61 eV below the conduction-band bottom. It takes more than one electron at once (negative U), and there the charge +1 lies 0.49 eV higher. No negative state was found to be stable in the gap.", "Counting from the valence-band top, the study from r²SCAN's energies, in the same gap, has (+2/+1) at 6.61 eV; (+1/0) unsettled at 8.29 eV. That study's energy at a charge of +1 isn't plain r²SCAN's, whose self-interaction tends to spread a carrier. The trapped electron's energy is taken from its orbital, as calculated in the same structure without that carrier. Not all of that study's levels are settled.", "At a charge of +2, it has 6 F at 2.09 Å, where Li had 6 F at 2.06 Å. At a charge of 0, it has 6 F at 1.99 to 2.10 Å, where Li had 6 F at 2.06 Å.", "With self-interaction taken out, the study in r²SCAN traps an electron 2.42 eV from the conduction-band bottom, at a charge of +1. Methods can differ by half an eV or more on such a carrier, even on one structure.", "The 4f electrons of Er are held in the core, so any band edge, level or trapping that they would bring is left out. No run was made at a negative charge, since the search stops where PBEsol shows no level of the defect's own for more electrons, so such a state isn't ruled out.", "HSE06 often makes so wide a gap too narrow, by a few tenths of an eV or, in the widest, by over 2 eV, so levels may lie further from one edge or both than is given, and one just inside the true gap may be missed."]}, "run_times": {"this_property": ["Our DFT code, r²SCAN single point (10 atoms, 4×4×4 k-mesh): 4 s on 4 vCPUs (Intel Xeon 6975P-C).", "Our DFT code, HSE06 single point (10 atoms, 4×4×4 k-mesh): 14 s on 16 vCPUs (Intel Xeon).", "Our DFT code, r²SCAN single point with band energies (10 atoms, 5×5×5 k-mesh, bands at 4 k-points): 8 s on 4 vCPUs (Intel Xeon).", "Our DFT code, r²SCAN DFPT Γ-point phonons, permittivity and Born charges with their ground state (10 atoms, 4×4×4 k-mesh, further k-points of its own for the field's response): 56 s on 4 vCPUs (Intel Xeon).", "pydefect, finite-size charge corrections, 15 runs: 2 to 3 s each on 4 vCPUs, summing to 36 s.", "Its runs, timed or not, include those on the perfect crystal, and the semilocal search for the defect's structures."]}}